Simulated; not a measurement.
{"formula": "LaYFe2Ge4", "space_group": "Pm", "property": "magnetic moments under pressure", "method": {"name": "r²SCAN, from cells of slightly less and more volume with the shape and atoms relaxed, at 0 K", "program": "dft", "known_error": "In our tests of r²SCAN on three strongly magnetic metals, the net moment's fall with pressure was within 12% of the measured one in two of them, but three times too small in YFe₂, and in 29 crystals whose d ln m/d ln V was 1 or more, another meta-GGA found no magnetic order in half, and typically differed by a factor of two in the rest."}, "notes": ["The remaining notes are on the crystal's structure and ground state.", "r²SCAN puts the magnetic metals Cr, Fe and Co too low in energy beside many of their compounds, so one that has been made can seem unstable, most of all where that element is among its competing phases.", "A non-collinear magnetic order, of which none was calculated, may be lower.", "r²SCAN can give a metal moments that are too large, or that the real one lacks, and can choose the wrong order."], "caution": "The crystal's structure or ground state is in some doubt; see the notes after the results.", "structure": {"cell": {"a": 4.418, "b": 4.274, "c": 8.391, "beta": 104.33}, "sites": [["La", "1a", 0, 0, 0], ["Y", "1b", 0.238, 0.5, 0.4232], ["Fe", "1a", 0.7364, 0, 0.5864], ["Fe", "1b", 0.4836, 0.5, 0.8255], ["Ge", "1a", 0.3089, 0, 0.7028], ["Ge", "1a", 0.6671, 0, 0.3044], ["Ge", "1b", 0.5662, 0.5, 0.1185], ["Ge", "1b", 0.9098, 0.5, 0.7026]], "relaxed_in": "r²SCAN", "starting_structure": "a calculated one from the Open Quantum Materials Database"}, "values": {"log_moment_slope_with_log_volume": 1.53, "hydrostatic_bulk_modulus_GPa": 87.7}, "ground_state": {"method": "r²SCAN", "program": "dft", "energy_above_hull_meV_per_atom": 74, "magnetic_order": "antiferromagnetic"}, "notes_on_the_results": {"notes": ["With 2% less and more volume (steps of 0.02 in ln V), and the shape and atoms relaxed, in the same magnetic order, the pressure changes by +1.84 and −1.67 GPa, which is a bulk modulus of 87.7 GPa. Each 1% of volume changes a by 0.33%, b by 0.35% and c by 0.30%, and the angles too.", "The integral of the spin density's size, which is 0.63 μB per atom, changes by −3.10% when squeezed and by +3.02% when stretched, so d ln m/d ln V is 1.53.", "The remaining notes are on the crystal's structure and ground state.", "In its magnetic order, a distortion strains the crystal by up to 0.3% and shifts atoms by up to 0.06 Å, which is averaged out in the structure that is given."]}, "run_times": {"this_property": ["r²SCAN relaxation in a fixed cell, 11 runs (16 atoms, 288 k-points, spin-polarised): from 2.7 min (3 steps) to 5.2 min (6 steps) on 16 vCPUs (AMD EPYC), summing to 40 min."]}}